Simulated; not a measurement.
{"formula": "CsF", "space_group": "Fm-3m", "property": "relaxed structure and ground state", "method": {"name": "optB88-vdW", "program": "VASP 6.6.1", "in_general": "The crystal is relaxed with density functional theory in VASP, a plane-wave PAW code, using optB88-vdW, a nonlocal van der Waals functional, with spin. DFT starts from a learned potential's guess (PET-MAD or PET-OMat) where that lies near the starting structure, and from the starting structure too where the guess goes far. A few collinear magnetic orders are tried wherever a moment survives, and the relaxation keeps the starting symmetry unless such an order lowers it. All this is at 0 K, for perfectly ordered crystals, without zero-point energy, spin–orbit coupling or a Hubbard U. VASP gives the energies, forces and stresses, and our own optimiser moves the atoms and the cell, with the stress corrected for the finite cutoff."}, "structure": {"cell": {"a": 5.993}, "sites": [["Cs", "4a", 0, 0, 0], ["F", "4b", 0.5, 0.5, 0.5]], "relaxed_in": "optB88-vdW", "starting_structure": "a measured one from the Crystallography Open Database", "before_relaxation": {"space_group": "Fm-3m", "cell": {"a": 6.008}, "sites": [["Cs", "4a", 0, 0, 0], ["F", "4b", 0.5, 0.5, 0.5]]}}, "values": {"volume_Å3_per_atom": 26.9, "density_g_per_cm3": 4.69, "formation_energy_eV_per_atom": -2.883, "band_gap_eV": 5.45, "least_direct_gap_eV": 5.76, "magnetic_order": "none"}, "measured": ["Measured at an unlisted temperature: a = 6.008 Å (Wyckoff, Crystal Structures, volume 1, 1963; COD 9008621). The relaxed volume is 0.8% smaller."], "notes_on_the_results": {"notes": ["Relaxed CsF: space group Fm-3m, 2 atoms in the primitive cell, 26.90 Å³ per atom, 4.69 g/cm³", "Neighbours: Cs has 6 F at 3.00 Å [CsF₆ octahedron]. F has 6 Cs at 3.00 Å.", "Formation energy: −2.883 eV per atom, from bcc Cs (space group Im-3m) and F₂ molecules.", "Magnetism: no moments survive from a start with parallel spins.", "Band gap (optB88-vdW): 5.45 eV, indirect, from X to Γ. The least direct gap is 5.76 eV, at X."]}, "run_times": {"this_calculation": ["VASP, optB88-vdW single point, 2 runs (2 atoms): 12 s (7×7×7 k-mesh) and 14 s (5×5×5 k-mesh, spin-polarised, light settings) on 16 vCPUs (AMD EPYC).", "The learned potential PET-OMat, finite-difference Hessian to precondition DFT's relaxation (2 atoms): 11 s on 4 vCPUs (AMD EPYC).", "VASP, optB88-vdW relaxation (2 atoms, 5×5×5 k-mesh, 3 steps): 28 s on 16 vCPUs (AMD EPYC).", "VASP, optB88-vdW single point with band energies (2 atoms, 6×6×6 k-mesh, bands at 52 k-points): 24 s on 16 vCPUs (AMD EPYC).", "Together these used 22 vCPU-minutes."]}}